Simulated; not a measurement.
{"step": "CH2NH* → CH2N* + H*", "face": "Co(0001)", "about": "Part of a network of reactions for the thermal atomic layer deposition of Co on itself. The slab was cut from the crystal at rev-vdW-DF2's lattice (a = 2.478, c = 4.003 Å), and is 6.0 Å thick, with its lowest 50% of atoms held. It's a magnet in rev-vdW-DF2, with up to 1.7 μB on an atom, and the learned potentials that proposed its structures take no spin. In rev-vdW-DF2's tests of this slab with Cl, CO and an adatom, a finer k-mesh than the energies' moved an energy of adsorption by up to 0.02 eV (1.2%), a wider cell (where the site was the same) by 0.01 eV (0.7%), and more held layers by 0.02 eV (0.9%), where the percentages are of those energies' mean size. r²SCAN+rVV10 makes the clean slab a stronger magnet than rev-vdW-DF2 does (1.80 μB an atom against 1.67), and can stand apart on it: counted from CH₄ and H₂, it puts a C atom 0.67 eV higher, against at most 0.13 on the pure metals without spin.", "method": "Plane-wave PAW DFT in our DFT code. rev-vdW-DF2 made the structures and vibrations, from starts that learned potentials proposed, and r²SCAN+rVV10, optB88-vdW and RPBE are single points on those structures. optB88-vdW is close kin to rev-vdW-DF2, so their agreement shows little, and RPBE has no dispersion, so it binds large fragments too weakly. A star marks what is adsorbed. Each fragment is alone in its cell on a clean face, where a film that grows is crowded and rough. Energies are electronic, with no zero-point energy unless they say so. The slab is Co64, with its lowest 32 atoms held, in a cell of 0.85 nm² by 22.5 Å, with a dipole correction. Its k-mesh is 2×2 shifted for structures and 3×3 shifted for energies, which are extrapolated from a Gaussian smearing of 0.2 eV. Each energy had a search for lower electronic states. rev-vdW-DF2's also tested for a magnet, and the other methods have spin only where it found one. Wavenumbers are with the slab held still, so by the reduced mass the stretch of a bond to one of its atoms is too low, by up to about half where that atom is much the lighter. Reactants and products are each at their lowest found, and apart, from runs that aren't among those timed here. Free molecules and solids were relaxed in rev-vdW-DF2 too, in cells and meshes of their own, and each method has one cutoff for them and the slab. Atoms count as bonded within 1.22 times the sum of their covalent radii plus 0.1 Å, and hollows of different stacking aren't told apart.", "search": "The learned potential PET-MAD began 18 scans and 40 guesses with the bonds half made, and refined the lowest, which it also tried at 24 other places. Another learned potential climbed from 32 copies of the lowest tops. DFT tried 1 of the lowest paths, and a lower one may exist. Moves between sites and conformers are taken to be faster than the step. One calculator jumped between all these structures, which is the likely cause of any warning on its trajectory's energy.", "known_errors": ["Against 15 barriers of small molecules on Ru, Rh, Ir and NiAl, derived from measurements (three are those of functionals that match molecular beams, one of them RPBE), the mean absolute error was 0.41 eV (46% of the mean size) in rev-vdW-DF2, 0.50 (55%) in r²SCAN+rVV10, 0.35 (39%) in optB88-vdW and 0.16 (18%) in RPBE. On average rev-vdW-DF2 put the 7 from the gas 0.56 eV (77%) too low, the 5 splittings on the surface 0.29 eV (31%) too low and the 3 recombinations 0.28 eV (22%) too high. In rev-vdW-DF2, 29 differences between them of over 0.2 eV (0.87 on average) were 58% off, and 86% had the right sign. So rev-vdW-DF2 missed our pass mark (0.2 eV and 25%, with differences under 50% off and 85% right in sign). RPBE met it. Trends between faces are barely tested. No measured case had a halogen, a precursor or a large ligand, or was on Mo or a silicide.", "A random 162 steps were searched again on PET-MAD alone, about three times as hard and from another seed. In rev-vdW-DF2 its top was over 0.1 eV lower (about 14% of a typical barrier) in 24, and that much higher in 11. Only 10 of the lower ones were converged saddles that lead to the products, and those were at most 0.5 eV lower.", "As a test of the program alone, VASP made r²SCAN+rVV10 single points on the same structures for 1099 steps of smaller fragments without spin. Its barriers differed from our DFT code's by a mean 0.004 eV (0.6% of their mean size), and by at most 0.03."], "outcome": "The top is a saddle that was converged on DFT's forces, with a negative curvature along its mode. DFT relaxations from its two sides gave the structures before and after it. Those could stop at 0.05 eV/Å, so either may be a shelf and no true minimum.", "top_above_the_reactants_eV": {"rev-vdW-DF2": 0.72, "r²SCAN+rVV10": 0.88, "optB88-vdW": 0.72, "RPBE": 0.78, "range": "0.16 eV, 21% of their mean size (0.16 eV without RPBE)"}, "top_above_the_free_molecule_eV": {"rev-vdW-DF2": -0.81, "r²SCAN+rVV10": -0.82, "optB88-vdW": -0.69, "RPBE": 0.21, "range": "1.03 eV, 163% of their mean size (0.13 eV without RPBE)", "signs": "differ, but only by RPBE's"}, "reaction_energy_eV": {"rev-vdW-DF2": -0.46, "r²SCAN+rVV10": -0.39, "optB88-vdW": -0.48, "RPBE": -0.42, "range": "0.09 eV, 21% of their mean size (0.09 eV without RPBE)", "signs": "agree"}, "rates": {"about": "By transition-state theory, at kT/h over the highest in free energy of the top and the two sides, with no tunnelling, diffusion or count of equivalent paths. Where two fragments meet, a constant is per site, and is to be multiplied by both coverages. The adsorbate's atoms vibrate harmonically on a rigid slab, with imaginary modes and those under 50 cm⁻¹ raised to that, which understates the entropy of what is loosely bound.", "°C": [200, 300, 400], "forward": {"rev-vdW-DF2_zero_point_change_to_the_top_eV": -0.14, "rev-vdW-DF2_prefactor_over_the_top_at_300_°C_per_s": "1.1e+13", "log10_rate_constant_per_s": {"rev-vdW-DF2": [6.8, 7.9, 8.8], "r²SCAN+rVV10": [5.0, 6.5, 7.5], "optB88-vdW": [6.8, 7.9, 8.8], "RPBE": [6.2, 7.4, 8.3], "range": [1.8, 1.4, 1.3], "range_without_RPBE": [1.8, 1.4, 1.3]}}, "backward": {"rev-vdW-DF2_zero_point_change_to_the_top_eV": -0.03, "rev-vdW-DF2_prefactor_over_the_top_at_300_°C_per_s": "1.1e+13", "log10_rate_constant_per_s": {"rev-vdW-DF2": [0.8, 3.0, 4.6], "r²SCAN+rVV10": [-0.2, 2.2, 3.9], "optB88-vdW": [0.6, 2.8, 4.4], "RPBE": [0.6, 2.8, 4.4], "range": [1.0, 0.8, 0.7], "range_without_RPBE": [1.0, 0.8, 0.7]}}, "from_the_gas": {"about": "Of an ideal gas that is trapped at every collision, and then either leaves or takes this step, on 15 sites a nm².", "collisions_per_site_and_s_at_10_Pa": [15000.0, 14000.0, 13000.0], "log10_chance_per_collision": {"rev-vdW-DF2": [0.0, 0.0, 0.0], "r²SCAN+rVV10": [0.0, 0.0, 0.0], "optB88-vdW": [0.0, 0.0, 0.0], "RPBE": [-5.8, -5.5, -5.2], "range": [5.8, 5.5, 5.2], "range_without_RPBE": [0.0, 0.0, 0.0]}}}, "in_rev-vdW-DF2": {"apart": {"CH2NH*": "C to 2 Co; H to 1 Co; N to 2 Co", "CH2N*": "C to 1 Co; N to 3 Co", "H*": "H to 3 Co"}, "along_the_path": {"before": {"eV_against_the_top_on_the_structures_mesh": -0.62, "parting_N4–H5_Å": 1.02, "bonded": "C to 2 Co; H to 1 Co; N to 2 Co"}, "top": {"eV_against_the_top_on_the_structures_mesh": 0.0, "parting_N4–H5_Å": 1.41, "bonded": "C to 1 Co; N to 3 Co; H to 1 Co"}, "after": {"eV_against_the_top_on_the_structures_mesh": -1.18, "parting_N4–H5_Å": 2.93, "bonded": "C to 1 Co; N to 3 Co; H to 3 Co"}}, "at_the_top": {"bonds_to_the_slab_Å": {"C1–Co(s)": [2.05], "N4–Co(s)": [1.9, 1.91, 1.96], "H5–Co(s)": [1.56]}, "own_bonds_Å": {"C1–H2": 1.09, "C1–H3": 1.09, "C1–N4": 1.38}, "bader_charge_e": -0.56, "bader_charges_e": {"C1": 0.3, "H2": 0.05, "H3": 0.06, "N4": -1.06, "H5": 0.09}, "work_function_eV": {"clean": 5.21, "with_it": 4.67}, "d_band_centre_of_the_bonded_atoms_when_clean_eV": -1.39, "moment_of_the_cell_μB": {"clean": 106.89, "with_it": 105.41}, "largest_move_of_a_slab_atom_Å": 0.11, "wavenumbers_cm-1": "1061i 160 223 349 366 446 531 648 881 1091 1205 1432 1755 2990 3083", "structure_Å": "C1 0.00 0.00 2.10; H2 0.92 0.26 2.63; H3 -0.94 0.27 2.59; N4 -0.01 -1.12 1.30; H5 1.12 -1.91 1.61; Co(s) 0.00 0.42 0.09; Co(s) -1.30 -1.80 0.07; Co(s) 1.27 -1.78 0.06"}}, "notes": ["No barrier was sought between the gas and its adsorbed state."], "run_times": ["a search for a fragment's poses with the learned potential PET-MAD (69 atoms): 97 s on 16 vCPUs (AMD EPYC).", "a search for a step's saddles with the learned potential PET-MAD (69 atoms): 562 s on 16 vCPUs (Intel Xeon).", "rev-vdW-DF2 search for a saddle and its ends in our DFT code, with the learned potential PET-MAD choosing the steps (69 atoms): 563 s on 16 vCPUs (AMD EPYC).", "rev-vdW-DF2 relaxation of a slab in our DFT code (64 atoms): 82 s on 16 vCPUs (Intel Xeon).", "rev-vdW-DF2 single point on a slab in our DFT code, with a search for lower electronic states, 3 runs (64 to 69 atoms): 138 to 501 s each on 16 vCPUs (Intel Xeon).", "r²SCAN+rVV10 single point on a slab in our DFT code, with a search for lower electronic states, 2 runs (64 to 69 atoms): 241 to 279 s each on 16 vCPUs (AMD EPYC).", "optB88-vdW single point on a slab in our DFT code, with a search for lower electronic states, 2 runs (64 to 69 atoms): 148 to 277 s each on 16 vCPUs (AMD EPYC, Intel Xeon).", "RPBE single point on a slab in our DFT code, with a search for lower electronic states, 2 runs (64 to 69 atoms): 124 to 426 s each on 16 vCPUs (AMD EPYC, Intel Xeon).", "searches for saddles and their ends with a learned potential, and not DFT (69 atoms): 15 s on one shared H100.", "rev-vdW-DF2 force constants of an adsorbate by finite differences in our DFT code (69 atoms): 695 s on 16 vCPUs (Intel Xeon)."]}